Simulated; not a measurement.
{"material": "amorphous Ge₃₆In₅Se₅₉", "family": "infrared chalcogenide glasses", "design": {"base": "Se", "second": "In", "second_percent": 5, "third": "Ge", "third_percent": 36, "fourth": null, "fourth_percent": 0}, "nominal_atomic_percent": {"Ge": 36.0, "In": 5.0, "Se": 59.0}, "method": "One cell of this glass, which learned potentials quenched from the melt and DFT then relaxed. One cell's values scatter about the glass's. The melts were cooled under a load, which was chosen to bring six trial glasses near their measured densities. So fast a quench leaves more disorder than a real glass has, and the composition may really crystallise or unmix. VASP then calculated the cells in r²SCAN+rVV10 at one k-point, without spin. A cell counts as relaxed if no force is over 0.15 eV/Å. A learned potential proposes how the ions follow a strain or a field, and directions in which it slides are pinned. That can leave one cell's modulus a fifth too high. The moduli are Voigt's averages, an upper bound. Neighbours are counted within 0.4 Å of the sum of their covalent radii but not across four-membered rings, and their means are over the atoms. The mean bond length averages each kind of bond's median. The formation energy is from the elements' crystals and molecules, whose runs had their own cutoff and k-meshes, with no correction. The electrons' responses are plain r²SCAN's. The spectrum is of independent electrons on a finer mesh, with the empty bands raised by HSE06's shift. Tauc's line is fitted where α is 100,000 to 400,000 per cm. The index is at 1550 nm, from that spectrum alone. The index leaves out the defects' absorption, below the Tauc gap or under 0.25 eV in r²SCAN. A nearly gapless cell's index can be a fifth from the others'.", "check_against_measurements": {"summary": "Against measurements on chalcogenide films and glasses, this method's mean error, and its root-mean-square error in a change, were: density 3% low and 4% (32 cases, and 1 with no value); Young's modulus 14% low and 20% (32 cases); index 7% high and 11% (18 cases); dielectric constant κ 4% high and 24% (8 cases, and 2 with no value); Tauc gap 22% low and 29% (27 cases). Over amorphous materials of all sorts, they were 1% high and 2% for 50 bond lengths, and 1% high and 13% for 53 coordination numbers. Between like materials the Tauc gap did no better than predicting no change. There were too few cases to judge dielectric constant κ. No formation energy or thermal conductivity was compared.", "properties": {"density": {"bar": "met", "least_change_taken_as_resolved": "10%"}, "Young's modulus": {"bar": "missed, with an error in a change of 20%, against a bar of 13% and 44% for predicting no change", "least_change_taken_as_resolved": "22%"}, "refractive index": {"bar": "missed, with an error in a change of 11%, against a bar of 3.5% and 22% for predicting no change", "least_change_taken_as_resolved": "13%"}, "mean bond length": {"bar": "missed, with an error in a change of 2.7% among films, against a bar of 2% and 22% for predicting no change", "least_change_taken_as_resolved": "4%"}, "mean coordination number": {"bar": "missed, with an error in a change of 13% (15% among films), against a bar of 10% and 69% for predicting no change", "least_change_taken_as_resolved": "17%"}}, "failed": {"Tauc gap, between like materials": "an error in a change of 29%, against a bar of 9% and 24% for predicting no change"}}, "atoms_in_the_cell": {"Ge": 36, "In": 4, "Se": 59}, "density_g_per_cm3": 4.491, "youngs_modulus_gpa": 17.95, "mean_coordination": 2.828, "mean_bond_length_angstrom": 2.442, "formation_energy_ev_per_atom": -0.207, "static_dielectric_constant": 12.839, "refractive_index": 2.791, "tauc_gap_ev": 1.321, "bulk_modulus_gpa": 15.158, "shear_modulus_gpa": 6.89, "electronic_dielectric_constant": 7.582, "hse06_gap_between_levels_at_gamma_ev": 1.266, "failures": [], "structure_from_the_learned_potential": {"cubic_cell_side_angstrom": 14.028, "positions_angstrom": {"Ge": [[11.75, 11.75, 13.533], [11.37, 7.248, 6.907], [1.62, 11.055, 13.871], [6.952, 4.889, 3.751], [2.726, 4.906, 2.006], [13.986, 2.17, 1.864], [11.647, 11.31, 6.781], [5.356, 8.187, 6.947], [5.472, 11.119, 13.498], [1.324, 5.3, 13.76], [8.345, 8.912, 11.774], [1.824, 13.548, 9.5], [9.584, 10.794, 5.572], [11.029, 0.517, 0.367], [6.0, 11.46, 6.393], [2.424, 0.125, 6.692], [2.765, 3.44, 10.048], [10.231, 13.464, 3.456], [4.25, 8.135, 0.559], [3.456, 13.958, 3.778], [8.999, 1.586, 6.953], [10.33, 3.298, 4.397], [5.691, 10.426, 10.004], [0.825, 9.673, 7.396], [11.62, 11.517, 2.685], [9.038, 11.363, 9.14], [4.907, 0.374, 1.11], [13.187, 10.135, 4.103], [1.111, 8.411, 1.79], [13.038, 3.318, 12.697], [2.528, 6.237, 8.116], [6.256, 3.261, 12.901], [8.136, 5.36, 12.048], [7.232, 2.844, 9.47], [12.999, 5.994, 3.709], [13.368, 12.275, 10.658]], "In": [[0.046, 5.965, 10.265], [5.191, 4.723, 6.513], [10.839, 3.854, 9.375], [7.45, 8.127, 3.98]], "Se": [[7.089, 12.395, 10.022], [1.058, 4.365, 8.278], [2.48, 5.464, 11.614], [8.147, 2.825, 3.608], [3.006, 7.285, 2.737], [4.028, 10.658, 11.668], [0.419, 0.555, 7.892], [5.584, 2.045, 10.982], [12.407, 9.418, 8.057], [8.484, 12.808, 4.948], [1.34, 11.18, 9.444], [12.974, 5.7, 12.808], [2.573, 13.961, 1.552], [11.658, 1.309, 4.238], [6.016, 13.434, 13.313], [5.001, 2.736, 0.777], [12.904, 13.161, 1.209], [1.126, 13.808, 11.696], [13.391, 12.228, 5.529], [0.633, 4.242, 3.276], [1.834, 8.485, 13.548], [10.12, 3.871, 6.746], [3.917, 0.121, 8.565], [8.635, 3.306, 13.115], [13.417, 10.47, 12.485], [2.575, 1.758, 5.02], [5.761, 13.926, 3.27], [5.421, 9.567, 4.8], [12.758, 2.456, 10.555], [11.68, 2.842, 0.672], [6.776, 8.297, 10.099], [2.946, 12.218, 5.337], [6.499, 2.366, 7.279], [9.208, 1.548, 9.545], [8.199, 5.087, 9.63], [7.108, 6.489, 2.022], [4.353, 10.511, 1.433], [7.43, 6.09, 5.8], [9.837, 9.108, 3.967], [8.188, 9.923, 7.329], [1.152, 2.762, 13.657], [5.852, 5.585, 12.576], [9.027, 0.167, 1.526], [4.774, 3.995, 4.049], [11.632, 6.399, 9.332], [1.1, 10.675, 2.49], [10.68, 12.88, 8.317], [10.9, 13.575, 12.23], [10.359, 10.507, 0.887], [4.478, 5.171, 9.057], [13.548, 6.58, 5.914], [10.16, 10.097, 10.802], [9.592, 7.077, 12.672], [7.305, 9.643, 13.771], [10.789, 5.292, 3.195], [1.565, 8.033, 9.349], [12.933, 7.578, 1.917], [3.26, 7.039, 6.059], [4.369, 10.356, 8.014]]}}, "structure_relaxed_by_dft": {"cubic_cell_side_angstrom": 14.194, "positions_angstrom": {"Ge": [[12.087, 12.053, 13.748], [11.58, 7.264, 6.988], [1.877, 11.104, 13.891], [7.079, 4.954, 3.787], [2.401, 4.851, 1.743], [14.058, 2.089, 1.905], [11.845, 11.345, 6.97], [5.419, 8.246, 6.97], [5.23, 11.094, 13.633], [0.808, 5.048, 13.886], [8.083, 9.365, 11.918], [2.02, 13.731, 9.351], [9.76, 10.746, 5.86], [11.274, 0.582, 0.815], [5.536, 11.692, 6.21], [2.947, 0.269, 6.584], [3.027, 3.86, 10.354], [10.307, 13.398, 3.702], [3.724, 8.335, 14.17], [3.878, 14.066, 3.588], [9.065, 1.396, 7.363], [10.371, 3.098, 4.577], [5.522, 11.386, 9.975], [0.794, 9.733, 7.584], [11.761, 11.48, 2.833], [9.095, 11.58, 9.139], [5.137, 0.243, 0.787], [13.285, 10.047, 4.388], [0.937, 8.352, 2.043], [12.6, 2.926, 12.524], [2.668, 6.514, 8.371], [6.633, 3.386, 13.074], [8.2, 5.714, 12.041], [7.52, 3.117, 9.614], [13.182, 5.817, 3.936], [13.601, 13.037, 10.766]], "In": [[0.009, 5.98, 10.456], [4.588, 4.476, 6.392], [11.53, 3.618, 9.095], [7.636, 8.103, 4.163]], "Se": [[7.273, 12.972, 8.928], [1.271, 4.582, 8.512], [2.299, 5.662, 12.066], [8.175, 2.777, 3.751], [2.825, 7.096, 2.668], [3.609, 10.193, 12.129], [0.87, 0.739, 7.608], [5.938, 2.214, 11.141], [12.531, 9.41, 8.247], [8.591, 12.733, 5.21], [1.147, 11.501, 9.482], [12.861, 5.583, 12.775], [2.824, 0.107, 1.448], [11.615, 1.03, 4.696], [5.743, 13.34, 12.981], [5.546, 2.596, 0.805], [13.127, 13.219, 1.484], [1.586, 0.005, 11.569], [13.606, 12.202, 5.69], [0.612, 4.085, 3.416], [1.177, 8.624, 13.879], [10.079, 3.758, 6.865], [4.216, 14.176, 8.595], [9.008, 3.737, 13.122], [13.493, 10.997, 12.246], [3.756, 1.843, 5.018], [6.057, 13.519, 2.804], [5.493, 9.508, 4.764], [13.535, 2.481, 10.218], [11.715, 2.796, 1.375], [6.548, 9.032, 10.218], [3.099, 12.4, 5.208], [6.726, 2.41, 7.543], [9.565, 1.887, 9.903], [8.095, 5.425, 9.67], [7.734, 6.505, 2.131], [3.967, 10.559, 1.378], [7.289, 6.081, 5.907], [10.01, 9.203, 4.117], [8.678, 9.696, 7.688], [0.709, 2.588, 13.699], [5.992, 5.679, 12.931], [9.199, 14.135, 1.717], [4.827, 4.411, 3.525], [11.763, 6.24, 9.356], [1.087, 10.485, 3.027], [11.044, 12.885, 8.578], [11.315, 14.116, 12.715], [10.732, 10.602, 0.799], [4.557, 5.721, 9.505], [13.81, 6.533, 6.071], [9.664, 11.043, 11.382], [9.576, 7.57, 12.437], [7.092, 9.708, 14.057], [10.937, 5.182, 3.556], [1.43, 8.193, 9.587], [12.974, 7.417, 2.178], [3.226, 7.248, 6.216], [4.274, 10.449, 7.938]]}}, "run_times": ["melt and quench on a learned NEP in LAMMPS, and an anneal on PET-MAD-S 1.6, 6 runs (99 to 101 atoms): 1,056 to 1,252 s each on 4 vCPUs (AMD EPYC).", "r²SCAN+rVV10 relaxation in VASP, 6 runs (99 to 101 atoms): 247 to 1,606 s each on 16 vCPUs (AMD EPYC, Intel Xeon).", "r²SCAN response to a field in VASP, 4 runs (99 to 101 atoms): 1,816 to 3,282 s each on 16 vCPUs (AMD EPYC).", "r²SCAN+rVV10 force constants in VASP, 4 runs (99 to 101 atoms): 345 to 1,244 s each on 16 vCPUs (AMD EPYC, Intel Xeon).", "r²SCAN+rVV10 elastic constants in VASP, 6 runs (99 to 101 atoms): 639 to 1,189 s each on 16 vCPUs (AMD EPYC, Intel Xeon).", "HSE06 levels in VASP, 4 runs (99 to 101 atoms): 152 to 202 s each on 16 vCPUs (AMD EPYC, Intel Xeon).", "r²SCAN optical spectrum in VASP, 4 runs (99 to 101 atoms): 572 to 738 s each on 16 vCPUs (AMD EPYC)."]}